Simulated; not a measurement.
{"title": "The resistivity that dilute C adds to ZrSi2", "method": "Plane-wave PAW DFT in our DFT code, at 570 eV with a Fermi–Dirac smearing of 0.1 eV. In a small cell of 72 sites, r²SCAN relaxed each defect from one or more shaken starts with no symmetry, and the lowest end was searched for lower electronic and magnetic states in each functional but LAK, which is run without spin, and only where r²SCAN finds no moment. A moment that gains under 0.01 eV is dropped. That form, and up to two within 0.2 eV of it, were then relaxed with their symmetry held in a large cell of 216 sites at the crystal's own lattice, which chose between them. The resistivity is that of a lone defect in the infinite metal, to all orders in the large cell's self-consistent potential (on 3×3×3 k-points), and is averaged over its equivalent sites and orientations. One at.% is one defect for each 100 of the crystal's atoms. PBEsol, RPBE and LAK take the same structure, scaled to their own volume of the crystal. It's the cold, dilute limit, with no phonons, clusters or Kondo effect, and with no spin–orbit coupling unless that is named.", "our tests": "In our r²SCAN tests on about ten symmetric defects in six good metals, a denser mesh or a smearing of 0.04 eV changed the resistivity by at most 2%, and a cell of half the size by at most 4% (or 5% for one very weak scatterer). On 28 impurities' places, about twice as many fresh starts of the same kinds found nothing lower by more than about 0.01 eV, but other kinds of start often did. The functionals' spread is no bound on the error. Every guest between the sites also had a separate search, which began with it in a host atom's place. That found a lower form for about one in twelve, all in compounds, and their records give that form or tell of it. About half of all the guests between the sites also had a wider search in VASP, which led to a form lower than ours for about 4% of them, so some of the rest probably have one too. Where H, B, C, N, O, F, P, S, Cl or Ar stands for a host atom, it was also searched from farther off that site. That found a lower form or pair at about one site in five, as their records say. Other guests had that search only in a few roomy hosts. About 600 of the searched sites also had a wider search in VASP, which led to a still lower form or pair at about 4% of them, so some of the rest probably have one too.", "lab check": "This method passed its lab check on elemental metals. The main method differed from the measured residual resistivities of 67 solutes and vacancies, in 12 elemental metals, by 30% on average, where our limit for passing is 35%. The 6 vacancies were off by a factor of 1.6 on average (5 too high), and the 12 solutes in cobalt by a factor of 1.6 on average (11 too low). The worst was a magnetic solute, too low by a factor of 4.9 in r²SCAN, but within a quarter in three other functionals. The main method differed from 6 less certain values, among them Ru's only two, by a factor of 2.3 on average. We found no measurement for Rh, Ir or a compound.", "host": {"formula": "ZrSi2", "structure": "C49", "space group": "Cmcm (63)", "a, b and c in r²SCAN, Å": [3.689, 14.871, 3.665]}, "defects": [{"defect": "C between the sites", "the added resistivity in the dilute limit, in µΩ·cm per at.%, as a mean over directions": {"r²SCAN": 42.1, "PBEsol": 40.0, "RPBE": 41.2, "LAK": 42.5}, "the methods' range, as % of their mean": 6, "that resistivity along each axis, in r²SCAN": {"a": 22.6, "b": 67.3, "c": 36.5}, "that resistivity from the small cell, in r²SCAN": {"relaxed": 43.6}, "the relaxed defect, in r²SCAN": {"nearest atoms' distances from it, Å (and those of their sites in the perfect crystal)": ["1 Si at 1.86 (1.84)", "2 Si at 1.92 (2.15)", "2 Zr at 2.16 (1.86)"], "largest move of a host atom, Å": 0.31, "swelling of the crystal at a fixed number of sites, Å³, from the stress": 12.4, "Bader charge, e": -2.66, "host atoms' median Bader charges, e": {"Zr": 1.43}}, "search": {"starts": 7, "of which ended in this form": 2, "next lowest ends, in r²SCAN": [{"eV higher, in the large cell": 0.13, "nearest atoms": {"Si": 3, "Zr": 2}, "shortest distance, Å": 1.85}, {"eV higher, in the small cell": 0.4, "nearest atoms": {"Si": 2, "Zr": 2}, "shortest distance, Å": 1.81}, {"eV higher, in the small cell": 0.94, "nearest atoms": {"Si": 3, "Zr": 1}, "shortest distance, Å": 1.79}]}}, {"defect": "C bound to a vacancy on the Zr site", "the added resistivity in the dilute limit, in µΩ·cm per at.%, as a mean over directions": {"r²SCAN": 81.1, "PBEsol": 76.3, "RPBE": 78.9, "LAK": 83.9}, "the methods' range, as % of their mean": 9, "that resistivity along each axis, in r²SCAN": {"a": 54.3, "b": 130.0, "c": 58.8}, "that resistivity from the small cell, in r²SCAN": {"relaxed": 79.0, "with the host's atoms left on their sites": 69.8}, "the relaxed defect, in r²SCAN": {"nearest atoms' distances from it, Å (and those of their sites in the perfect crystal)": ["1 Si at 1.84 (1.85)", "2 Si at 1.84 (2.18)"], "largest move of a host atom, Å": 0.38, "distance from the site's middle, Å": 1.59, "swelling of the crystal at a fixed number of sites, Å³, from the stress": -1.8, "Bader charge, e": -2.61, "host atoms' median Bader charges, e": {"Zr": 1.44}}, "search": {"starts": 7, "of which ended in this form": 3, "next lowest ends, in r²SCAN": [{"eV higher, in the small cell": 0.45, "nearest atoms": {"Si": 4}, "shortest distance, Å": 1.9}, {"eV higher, in the small cell": 0.58, "nearest atoms": {"Si": 5}, "shortest distance, Å": 1.9}, {"eV higher, in the small cell": 1.34, "nearest atoms": {"Si": 5}, "shortest distance, Å": 1.92}]}}, {"defect": "C on the Si site 4c (number 1)", "the added resistivity in the dilute limit, in µΩ·cm per at.%, as a mean over directions": {"r²SCAN": 5.92, "PBEsol": 5.33, "RPBE": 5.85, "LAK": 6.48}, "the methods' range, as % of their mean": 20, "that resistivity along each axis, in r²SCAN": {"a": 4.84, "b": 9.48, "c": 3.45}, "that resistivity from the small cell, in r²SCAN": {"relaxed": 5.98, "with the host's atoms left on their sites": 4.19}, "the relaxed defect, in r²SCAN": {"nearest atoms' distances from it, Å (and those of their sites in the perfect crystal)": ["2 Si at 2.02 (2.19)"], "largest move of a host atom, Å": 0.17, "distance from the site's middle, Å": 0.33, "swelling of the crystal at a fixed number of sites, Å³, from the stress": -10.9, "Bader charge, e": -2.08, "host atoms' median Bader charges, e": {"Zr": 1.44}}, "search": {"starts": 6, "of which ended in this form": 6}}, {"defect": "C on the Si site 4c (number 2)", "the added resistivity in the dilute limit, in µΩ·cm per at.%, as a mean over directions": {"r²SCAN": 33.2, "PBEsol": 28.1, "RPBE": 31.5, "LAK": 38.3}, "the methods' range, as % of their mean": 31, "that resistivity along each axis, in r²SCAN": {"a": 18.0, "b": 71.0, "c": 10.6}, "that resistivity from the small cell, in r²SCAN": {"relaxed": 32.4, "with the host's atoms left on their sites": 18.9}, "the relaxed defect, in r²SCAN": {"nearest atoms' distances from it, Å (and those of their sites in the perfect crystal)": ["2 Si at 2.03 (2.23)", "1 Zr at 2.39 (2.43)"], "largest move of a host atom, Å": 0.21, "distance from the site's middle, Å": 0.57, "swelling of the crystal at a fixed number of sites, Å³, from the stress": -4.0, "Bader charge, e": -1.82, "host atoms' median Bader charges, e": {"Zr": 1.44}}, "search": {"starts": 6, "of which ended in this form": 5, "next lowest ends, in r²SCAN": [{"eV higher, in the large cell": 0.08, "nearest atoms": {"Si": 2, "Zr": 1}, "shortest distance, Å": 2.06}]}}], "where it sits": {"about": "Each place's energy over the lowest one's, in eV, with any host atom that it replaces returned to the crystal. Vibrations are left out, and this doesn't say how much dissolves. The energies depend on the host's chemical potentials, and are given at the two outer bounds, where one of its own point defects costs nothing. A compound that forms a second phase first can stop an eV or more short of either. A functional is left out if those defects lack it, or if in it they would form by themselves. A place that is lowest at both bounds is lowest at any composition, and otherwise these don't settle it.", "at the bound that is rich in Zr": {"between the sites": {"r²SCAN": 1.41, "PBEsol": 1.7, "RPBE": 1.27}, "bound to a vacancy on the Zr site": {"r²SCAN": 3.4, "PBEsol": 4.27, "RPBE": 3.21}, "on the Si site 4c (number 1)": {"r²SCAN": 0.0, "PBEsol": 0.0, "RPBE": 0.0}, "on the Si site 4c (number 2)": {"r²SCAN": 1.32, "PBEsol": 1.38, "RPBE": 1.2}}, "at the bound that is rich in Si": {"between the sites": {"r²SCAN": 1.15, "PBEsol": 1.08, "RPBE": 1.02}, "bound to a vacancy on the Zr site": {"r²SCAN": 0.0, "PBEsol": 0.0, "RPBE": 0.0}, "on the Si site 4c (number 1)": {"r²SCAN": 1.3, "PBEsol": 1.21, "RPBE": 1.23}, "on the Si site 4c (number 2)": {"r²SCAN": 2.62, "PBEsol": 2.58, "RPBE": 2.42}}, "halfway between those": {"between the sites": {"r²SCAN": 0.63, "PBEsol": 0.79, "RPBE": 0.53}, "bound to a vacancy on the Zr site": {"r²SCAN": 1.05, "PBEsol": 1.53, "RPBE": 0.99}, "on the Si site 4c (number 1)": {"r²SCAN": 0.0, "PBEsol": 0.0, "RPBE": 0.0}, "on the Si site 4c (number 2)": {"r²SCAN": 1.32, "PBEsol": 1.38, "RPBE": 1.2}}}, "series": ["The resistivity of C between the sites in conductors for wiring", "The resistivity of foreign atoms between the sites of ZrSi2", "The resistivity of C in place of an atom in conductors for wiring", "The resistivity of foreign atoms on the Zr site of ZrSi2", "The resistivity of foreign atoms on the Si site 4c (number 1) of ZrSi2", "The resistivity of foreign atoms on the Si site 4c (number 2) of ZrSi2"], "structures, in r²SCAN": {"crystal": {"primitive vectors, Å": [[0.0, 0.0, -3.6654], [-3.6887, 0.0, 0.0], [-1.8443, 7.4354, 0.0]], "atoms, Å": ["Zr -3.6887 1.575 -0.9164", "Zr -1.8443 5.8604 -2.7491", "Si -1.8443 0.7683 -2.7491", "Si -3.6887 6.6671 -0.9164", "Si -1.8443 3.7137 -0.9164", "Si -3.6887 3.7217 -2.7491"], "supercell, in primitive vectors": [[-3, 3, 0], [3, 3, 0], [-3, 1, -2]]}, "C between the sites": {"place in the crystal, Å": [-1.844, 5.553, -0.916], "nearest atoms, from there": ["C 0 0 0", "Si 0 -1.86 0", "Si -1.664 0.968 0", "Si 1.664 0.968 0", "Zr 0 0.296 -2.141", "Zr 0 0.296 2.141", "Si -1.873 -1.86 -1.91", "Si 1.873 -1.86 -1.91", "Si 1.873 -1.86 1.91", "Si -1.873 -1.86 1.91", "Zr 0 3.499 0", "Si 1.817 2.593 1.805", "Si -1.817 2.593 1.805", "Si 1.817 2.593 -1.805", "Si -1.817 2.593 -1.805", "Zr -3.654 0.302 1.833", "Zr -3.654 0.302 -1.833", "Zr 3.654 0.302 -1.833", "Zr 3.654 0.302 1.833", "Si -3.687 -1.834 0", "Si 3.687 -1.834 0", "Si 0 -1.898 -3.745", "Si 0 -1.898 3.745", "Zr -1.836 -3.937 0", "Zr 1.836 -3.937 0"]}, "C bound to a vacancy on the Zr site": {"place in the crystal, Å": [-3.689, 1.575, -0.916], "nearest atoms, from there": ["C 0 0.32 1.56", "Si -1.597 -0.59 1.646", "Si 1.597 -0.59 1.646", "Si 1.716 -0.701 -1.746", "Si -1.716 -0.701 -1.746", "Si 0 2.07 -1.74", "Si 0 2.141 1.798", "Si 1.884 2.111 -0.068", "Si -1.884 2.111 -0.068", "Si 1.811 -2.281 0.009", "Si -1.811 -2.281 0.009", "Zr 0 -3.149 -1.843", "Zr 0 0.005 -3.676", "Zr 0 -3.205 1.832", "Zr -3.699 0 -0.012", "Zr 3.699 0 -0.012", "Zr 0 0.022 3.848", "Si 1.821 -2.219 3.571", "Si -1.821 -2.219 3.571", "Si 1.84 2.141 -3.669", "Si -1.84 2.141 -3.669", "Si -3.702 2.143 1.824", "Si 3.702 2.143 1.824", "Si 1.853 -2.275 -3.624", "Si -1.853 -2.275 -3.624", "Si -3.703 2.158 -1.836", "Si 3.703 2.158 -1.836"]}, "C on the Si site 4c (number 1)": {"place in the crystal, Å": [-1.844, 0.768, -2.749], "nearest atoms, from there": ["C 0 -0.334 0", "Si 0 -1.429 1.696", "Si 0 -1.429 -1.696", "Zr 1.788 0.795 -1.745", "Zr -1.788 0.795 -1.745", "Zr -1.788 0.795 1.745", "Zr 1.788 0.795 1.745", "Zr 1.852 -2.35 0", "Zr -1.852 -2.35 0", "Si 0 2.956 -1.813", "Si 0 2.956 1.813", "Si -1.828 2.971 0", "Si 1.828 2.971 0", "Si 0 0.001 -3.624", "Si 0 0.001 3.624", "Si -3.697 -0.005 0", "Si 3.697 -0.005 0", "Si 3.693 -1.538 1.826", "Si -3.693 -1.538 1.826", "Si 3.693 -1.538 -1.826", "Si -3.693 -1.538 -1.826", "Si 0 -4.478 0", "Zr 1.83 -2.33 3.625", "Zr 1.83 -2.33 -3.625", "Zr -1.83 -2.33 -3.625", "Zr -1.83 -2.33 3.625"]}, "C on the Si site 4c (number 2)": {"place in the crystal, Å": [-1.844, 3.714, -0.916], "nearest atoms, from there": ["C -0.568 -0.074 0", "Si -1.727 0.02 -1.663", "Si -1.727 0.02 1.663", "Si 1.911 0.016 -1.879", "Si 1.911 0.016 1.879", "Zr 1.802 -2.067 0", "Zr 0 2.105 -1.775", "Zr 0 2.105 1.775", "Zr -1.81 -2.118 0", "Si 1.859 2.928 0", "Si 0.008 -2.956 -1.842", "Si 0.008 -2.956 1.842", "Si -1.863 2.968 0", "Si -0.012 -0.005 -3.613", "Si -0.012 -0.005 3.613", "Si 3.661 0.017 0", "Si -3.752 -0.007 0", "Si 0.007 -4.473 0", "Zr -1.841 -2.132 -3.644", "Zr -1.841 -2.132 3.644", "Zr 1.845 -2.142 -3.672", "Zr 1.845 -2.142 3.672", "Zr -3.689 2.133 1.827", "Zr -3.689 2.133 -1.827", "Zr 3.71 2.157 -1.837", "Zr 3.71 2.157 1.837"]}}, "run_times": ["r²SCAN relaxation of the perfect crystal in our DFT code (6 atoms): 23 s on 8 vCPUs (AMD EPYC).", "r²SCAN relaxations from several starts, without symmetry, in our DFT code, 4 runs (72 to 73 atoms): 730 to 1,145 s each on 16 vCPUs (AMD EPYC, Intel Xeon 6975P-C).", "r²SCAN relaxation in our DFT code, 6 runs (216 to 217 atoms): 347 to 868 s each on 16 vCPUs (AMD EPYC, Intel Xeon, Intel Xeon 6975P-C).", "r²SCAN search for lower electronic states in our DFT code, 4 runs (72 to 73 atoms): 314 to 758 s each on 16 vCPUs (AMD EPYC, Intel Xeon, Intel Xeon 6975P-C).", "PBEsol stresses of the perfect crystal, for its volume, in our DFT code (6 atoms): 41 s on 8 vCPUs (AMD EPYC).", "PBEsol search for lower electronic states in our DFT code, 4 runs (72 to 73 atoms): 136 to 340 s each on 16 vCPUs (AMD EPYC, Intel Xeon, Intel Xeon 6975P-C).", "RPBE stresses of the perfect crystal, for its volume, in our DFT code (6 atoms): 40 s on 8 vCPUs (AMD EPYC).", "RPBE search for lower electronic states in our DFT code, 4 runs (72 to 73 atoms): 126 to 367 s each on 16 vCPUs (AMD EPYC, Intel Xeon, Intel Xeon 6975P-C).", "r²SCAN residual resistivity in our DFT code, 11 runs (72 to 217 atoms): 90 to 1,401 s each on 16 vCPUs (AMD EPYC, Intel Xeon, Intel Xeon 6975P-C, Intel Xeon Platinum 8488C).", "PBEsol residual resistivity in our DFT code, 4 runs (216 to 217 atoms): 318 to 603 s each on 16 vCPUs (AMD EPYC, Intel Xeon, Intel Xeon 6975P-C).", "RPBE residual resistivity in our DFT code, 4 runs (216 to 217 atoms): 369 to 995 s each on 16 vCPUs (AMD EPYC, Intel Xeon, Intel Xeon Platinum 8488C).", "LAK stresses of the perfect crystal, for its volume, in our DFT code (6 atoms): 53 s on 8 vCPUs (AMD EPYC).", "LAK residual resistivity in our DFT code, 3 runs (216 to 217 atoms): 363 to 885 s each on 16 vCPUs (AMD EPYC, Intel Xeon 6975P-C).", "r²SCAN single point on the perfect supercell in our DFT code, 2 runs (72 to 216 atoms): 11 to 47 s each on 16 vCPUs (AMD EPYC).", "PBEsol single point on the perfect supercell in our DFT code (216 atoms): 28 s on 16 vCPUs (AMD EPYC).", "RPBE single point on the perfect supercell in our DFT code (216 atoms): 35 s on 16 vCPUs (AMD EPYC).", "r²SCAN stresses of the perfect crystal, for its volume, in our DFT code (6 atoms): 48 s on 8 vCPUs (AMD EPYC).", "LAK residual resistivity in our DFT code, in which at least one calculation stopped for want of memory: 541 s on 16 vCPUs (Intel Xeon 6975P-C).", "LAK residual resistivity in our DFT code (216 atoms): 30 s on one H100."]}